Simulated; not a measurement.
{"formula": "Na2SrThCl8", "space_group": "P2/m", "property": "effective masses", "method": {"name": "r²SCAN+rVV10 without spin–orbit coupling or phonons, as the bare bands' conductivity masses, averaged over each edge's carriers at 300 K", "program": "The DFT code and BoltzTraP2 26.3.1"}, "notes": ["A carrier's mass is the harmonic mean over directions.", "The distance to the next band is the least at one k-point, among the states within 0.1 eV of the edge.", "A density-of-states mass gives the effective density of states at 300 K, and can lie under the conductivity mass where a band isn't parabolic.", "Values are capped at 50 mₑ. A heavier mass is only rough, and the interpolation's noise can make it far too light.", "In reality an actinide's 5f bands are much changed by spin–orbit coupling and by correlation, which are left out, so the figures for any edge that is made of them are only a rough guide.", "Coordinates of k are in the reciprocal axes of the conventional cell.", "The remaining notes are on the crystal's structure and ground state.", "The gap of a halide in r²SCAN+rVV10 is typically 25 to 35% too narrow, by our tests."], "caution": "Some of these results are doubtful; see the notes after them.", "structure": {"cell": {"a": 6.304, "b": 8.644, "c": 6.457, "beta": 91.37}, "sites": [["Na", "2i", 0, 0.2351, 0], ["Sr", "1g", 0.5, 0, 0.5], ["Th", "1h", 0.5, 0.5, 0.5], ["Cl", "2m", 0.2332, 0, 0.1538], ["Cl", "2n", 0.2408, 0.5, 0.165], ["Cl", "4o", 0.2636, 0.2695, 0.6573]], "relaxed_in": "r²SCAN+rVV10", "starting_structure": "a calculated one from the Alexandria database"}, "values": {"electron_mass_mₑ": "over 50", "electron_masses_by_direction_mₑ": {"at 9° from a": 37, "at 9° from the normal to the ab plane": "over 50", "along b": "over 50"}, "electron_density_of_states_mass_mₑ": 19, "effective_density_of_conduction_states_at_300_K_per_cm3": 2.1e+21, "conduction_bottom_at": "zone-boundary point k = (0.5, 0.5, −0.5)", "distance_to_the_next_conduction_band_eV": 0.04, "hole_mass_mₑ": 4.6, "hole_masses_by_direction_mₑ": {"at 8° from [101]": 1.7, "at 7° from [10−1]": 18, "along b": "over 50"}, "hole_density_of_states_mass_mₑ": 7.8, "effective_density_of_valence_states_at_300_K_per_cm3": 5.5e+20, "valence_top_at": "Γ", "distance_to_the_next_valence_band_eV": 0.05}, "ground_state": {"method": "r²SCAN+rVV10", "program": "dft", "energy_above_hull_meV_per_atom": 80, "magnetic_order": "none"}, "notes_on_the_results": {"notes": ["Electrons, whose edge lies at the zone-boundary point k = (0.5, 0.5, −0.5): 37.3 mₑ at 9° from a, 130 at 9° from the normal to the ab plane and 360 along b, with a harmonic mean of 80. Their density-of-states mass, with all bands and valleys, is 19.3 mₑ. At the edge's own wavevector, the next band lies 0.15 eV higher. Among the states within 0.1 eV of the edge, that vertical distance falls to about 0.04 eV.", "Holes, whose edge lies at Γ: 1.66 mₑ at 8° from [101], 18.2 at 7° from [10−1] and 590 along b, with a harmonic mean of 4.56. Their density-of-states mass, with all bands and valleys, is 7.83 mₑ. At the edge's own wavevector, the next band lies 0.28 eV lower. Among the states within 0.1 eV of the edge, that vertical distance falls to about 0.05 eV.", "HSE06 puts the conduction bottom at Γ, so the electrons' masses may differ from these."], "on_the_method": {"known_error": "We have no test on bands as narrow as its electrons' and holes', whose masses depend strongly on the functional, and whose real carriers often hop as small polarons."}}, "run_times": {"this_property": ["r²SCAN+rVV10 single point with band energies, 5 runs (12 atoms, 36 k-points): from 12 s (bands at 52 k-points) to 28 s (bands at 320 k-points) on 16 vCPUs (Intel Xeon), summing to 96 s.", "BoltzTraP2, band interpolation and Boltzmann transport (12 atoms, 11 bands, 573 irreducible k-points): 5 s on 4 vCPUs (AMD EPYC).", "Together these used 26 vCPU-minutes."]}}